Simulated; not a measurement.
{"formula": "MnCo", "space_group": "Pm-3m", "property": "relaxed structure and formation energy", "method": {"name": "r²SCAN", "program": "dft", "known_error": "On magnetic metals in our tests, it missed measured formation enthalpies by 0.08 eV per atom and volumes by 2% on average. Its competing phases and elements may have used one too. Put on one zero, their energies agreed within 0.13 meV per atom in nine of ten, but about one magnetic run in fifty ended in another state."}, "notes": ["A learned potential took the relaxation's first steps, and DFT finished it. No distortion of lower symmetry was looked for, except any that an order of spins or orbitals brings, so the crystal may be unstable against one.", "The hull is built from a list of measured and predicted phases of these elements, in the same method. Most of those were relaxed by a learned potential and then loosely by DFT, which in a few left the potential's cell as it was.", "In our tests the cohesive energies of 22 transition metals missed by 0.4 eV per atom on average, and a compound carries its elements' errors in proportion.", "The states at the Fermi level are averaged over about 0.1 eV.", "The formation energy is relative to antiferromagnetic δ-Mn (lower in r²SCAN than its usual form) and ferromagnetic fcc Co (lower in r²SCAN than its usual form).", "The relaxed crystal is itself among the listed phases, one from the Materials Project.", "r²SCAN puts the magnetic metals Cr, Fe and Co too low in energy beside many of their compounds, so one that has been made can seem unstable, most of all where that element is among its competing phases. In our tests, the formation energies of CoSb, Co₂P, Zr₂Co, HfCo₂, FeGe, FeSi and Cr₃Si lay about 0.1 to 0.2 eV per atom above measured ones, but those of Pt's alloys with Cr or Fe (CrPt₃, FePt, FePt₃ and Fe₃Pt) lay about as far below.", "r²SCAN can give a metal moments that are too large, or that the real one lacks, and can choose the wrong order.", "r²SCAN's large moments on Mn made several metals' volumes over 5% too large in our tests."], "values": {"formation_energy_eV_per_atom": -0.118, "energy_above_hull_meV_per_atom": 71, "cohesive_energy_eV_per_atom": 4.1, "band_gap_eV": 0.0, "states_at_fermi_level_per_eV_per_atom": 0.74, "unenhanced_sommerfeld_coefficient_mJ_per_K2_per_mol_of_atoms": 1.75, "density_g_per_cm3": 8.24, "volume_Å3_per_atom": 11.47, "magnetic_order": "ferromagnetic", "kind_of_order_is_decided_in_this_method": true, "net_moment_μB_per_formula_unit": 4.04, "dimensions_of_bonding": 3, "is_polar": false, "nearest_neighbours_Å": {"Mn–Co": 2.46}, "neighbours": {"Mn": "8 Co at 2.46 Å and 6 Mn at 2.84 Å", "Co": "8 Mn at 2.46 Å and 6 Co at 2.84 Å"}, "lowest_mixture_of_other_formulas": [{"formula": "MnCo2", "space_group": "Cmmm", "share_of_atoms": 0.5, "formation_energy_eV_per_atom": -0.151, "structure_is_from": "our own calculations"}, {"formula": "Mn2Co", "space_group": "I4/mmm", "share_of_atoms": 0.5, "formation_energy_eV_per_atom": -0.227, "structure_is_from": "our own calculations"}], "energy_above_that_mixture_meV_per_atom": 71}, "structure": {"cell": {"a": 2.841}, "sites": [["Mn", "1a", 0, 0, 0], ["Co", "1b", 0.5, 0.5, 0.5]], "relaxed_in": "r²SCAN", "before_relaxation": {"source": "a calculated one from the Open Quantum Materials Database", "space_group": "Pmma", "cell": {"a": 3.921, "b": 2.45, "c": 4.268}, "sites": [["Mn", "2e", 0.25, 0, 0.1631], ["Co", "2f", 0.25, 0.5, 0.6647]]}}, "notes_on_the_results": {"notes": ["The crystal's relaxation began in space group Pmma with 4 atoms in the primitive cell, and ended within 0.03 Å of the higher symmetry of space group Pm-3m.", "Learned potentials relaxed some other structures of this formula and put them higher, and DFT didn't calculate them. The nearest is in space group P4/mmm, and is estimated to lie about 205 meV per atom higher."]}, "run_times": {"relaxation_and_ground_state": ["The learned potential PET-OMat, first guess at the structure, which DFT may not use (4 atoms): 7 s on 4 vCPUs (Intel Xeon).", "r²SCAN single point, 20 runs (spin-polarised): from 9 s (4 atoms, 224 k-points) to 21 s (8 atoms, 441 k-points, light settings) on 4 vCPUs (AMD EPYC), summing to 4.5 min.", "r²SCAN single point (8 atoms, 864 k-points, spin-polarised): 9 s on 16 vCPUs (AMD EPYC).", "r²SCAN relaxation, 10 runs (spin-polarised): from 10 s (4 atoms, 784 k-points, 5 steps) to 37 s (8 atoms, 864 k-points, 6 steps) on 16 vCPUs (AMD EPYC), summing to 3.1 min.", "r²SCAN single point, 3 runs (spin-polarised, light settings): from 68 s (4 atoms, 648 k-points) to 2.3 min (8 atoms, 324 k-points) on 4 vCPUs (AMD EPYC), summing to 5.3 min.", "r²SCAN relaxation, with its SCF unconverged (4 atoms, 840 k-points, spin-polarised, 4 steps): 2.9 min on 16 vCPUs (AMD EPYC).", "r²SCAN relaxation (4 atoms, 840 k-points, spin-polarised, 16 steps): 7.3 min on 16 vCPUs (AMD EPYC).", "r²SCAN single point with band energies (2 atoms, 9,826 k-points, bands at 285 k-points, spin-polarised): 15 s on 4 vCPUs (AMD EPYC).", "Together these used 4.2 vCPU-hours."]}}